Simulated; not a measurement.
{"formula": "RbHgF2", "space_group": "Pm", "property": "effective masses", "method": {"name": "r²SCAN without spin–orbit coupling or phonons, as the bare bands' conductivity masses, averaged over each edge's carriers at 300 K", "program": "The DFT code and BoltzTraP2 26.3.1", "known_error": "In our tests against HSE06 with spin–orbit coupling, r²SCAN's mean masses were 8% off for the electrons of 12 semiconductors and 13% off for the holes of nine, which were mostly too light."}, "notes": ["A carrier's mass is the harmonic mean over directions.", "The distance to the next band is the least at one k-point, among the states within 0.1 eV of the edge.", "Coordinates of k are in the reciprocal axes of the conventional cell.", "The remaining notes are on the crystal's structure and ground state.", "The gap of a halide in r²SCAN is typically 25 to 35% too narrow, by our tests."], "caution": "The crystal's structure or ground state is in some doubt; see the notes after the results.", "values": {"electron_mass_mₑ": 0.9, "electron_masses_by_direction_mₑ": {"at 19° from the normal to the bc plane": 0.58, "along b": 0.92, "at 19° from c": 1.9}, "electron_density_of_states_mass_mₑ": 0.94, "effective_density_of_conduction_states_at_300_K_per_cm3": 2.3e+19, "conduction_bottom_at": "zone-boundary point k = (0.5, 0, 0)", "distance_to_the_next_conduction_band_eV": 2.02, "hole_mass_mₑ": 2.1, "hole_masses_by_direction_mₑ": {"along b": 0.93, "at 8° from a": 3.7, "at 8° from the normal to the ab plane": 17}, "hole_density_of_states_mass_mₑ": 3.4, "effective_density_of_valence_states_at_300_K_per_cm3": 1.6e+20, "valence_top_at": "zone-boundary point k = (0.5, 0.5, 0)", "distance_to_the_next_valence_band_eV": 1.39}, "structure": {"cell": {"a": 7.428, "b": 3.652, "c": 7.079, "beta": 105.39}, "sites": [["Rb", "1a", 0, 0, 0], ["Rb", "1b", 0.3805, 0.5, 0.6711], ["Hg", "1a", 0.5975, 0, 0.1831], ["Hg", "1a", 0.8913, 0, 0.4685], ["F", "1a", 0.1752, 0, 0.4129], ["F", "1a", 0.3489, 0, -0.0436], ["F", "1b", -0.002, 0.5, 0.6893], ["F", "1b", 0.7053, 0.5, -0.01]], "relaxed_in": "r²SCAN", "starting_structure": "a calculated one from the Alexandria database"}, "ground_state": {"method": "r²SCAN", "program": "dft", "energy_above_hull_meV_per_atom": 56, "magnetic_order": "none"}, "notes_on_the_results": {"notes": ["The remaining notes are on the crystal's structure and ground state.", "The crystal's relaxation moved far from the starting structure."]}, "run_times": {"this_property": ["r²SCAN single point with band energies (8 atoms, 48 k-points, bands at 88 k-points): 21 s on 4 vCPUs (Intel Xeon).", "r²SCAN single point with band energies, 4 runs (8 atoms, 48 k-points): from 10 s (bands at 258 k-points) to 20 s (bands at 288 k-points) on 16 vCPUs (Intel Xeon), summing to 57 s.", "BoltzTraP2, band interpolation and Boltzmann transport (8 atoms, 2 bands, 594 irreducible k-points): 6 s on 4 vCPUs (AMD EPYC).", "Together these used 17 vCPU-minutes."]}}